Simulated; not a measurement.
{"film": "amorphous CaMgSi₂O₆", "guest": "Sb", "charge": "+2", "method": "Plane-wave PAW DFT in our DFT code, at Γ, in fixed periodic cells with one added atom of the guest. Many starts were proposed by a learned potential, and r²SCAN found every structure here, with a cutoff of 330 eV, coarse grids and a held total spin. Energies are single points at those structures, with a free spin and the program's search for lower electronic states, in r²SCAN, r²SCAN+rVV10 and PBEsol at 570 eV, and in HSE06 and DD-PBE0 at 510 eV. (The cutoffs are smooth, and the program's warnings quote their upper ends, 10% higher.) Another method may prefer another site, spin or path than r²SCAN's. DD-PBE0 is PBE0 with 1/ε∞ of exact exchange, here 0.38. A full shell with a wide gap was tested for a magnetic state only in r²SCAN. There is no spin–orbit coupling, and no thermal or zero-point term. A cell's highest filled and lowest empty Kohn–Sham levels are given where they lie at the guest, shifted for its images, which can put them outside the gap.", "cells": "The film is modelled by 6 periodic cells, with no surface, which were chosen from 8 for a low energy, a wide gap and few dangling bonds. First the learned potential PET-MAD-S 1.6 quenched them from the melt at a median rate of about 70 K/ps, with springs to keep hot anions from pairing. r²SCAN, in an earlier build of our DFT code, then aged each by keeping whichever of over 100 local disturbances lowered it, and r²SCAN+rVV10 relaxed it to zero stress. This record uses 2 of them.", "check_against_measurements": "This film and charge haven't been checked. In the method's main check, which it missed, singly charged ions' barriers in SiO₂ and As₂Se₃ were about a quarter too low. Six looser comparisons were from 56% too low to 31% too high, and four disputed or doubtful measurements were missed by factors of 2 to 9.", "known_errors": "Cells' barriers scatter by a median 21% of their mean. A missed chain leaves a barrier too high, and a missed site too low. Searched twice as hard from another seed, 11 barriers under 2.8 eV moved by a mean of 7% (37% at worst). Higher ones are usually too high: 11 moved by a mean of 12% (39% at worst), mostly downwards. The RPA, at r²SCAN's structures, differed from 113 full shells' barriers by a mean of 4%, and VASP's r²SCAN from 14 barriers by 1%. In cells four times as large, 9 barriers at charge +1 moved by a mean of 1.4%, and 3 other saddles weren't found again. Real films have rarer and deeper traps, and other defects, than a few small cells do.", "film_alone": {"atoms_in_a_cell": {"Ca": 11, "Mg": 11, "O": 66, "Si": 22}, "density_g_per_cm3": 2.88, "r²SCAN_permittivity_at_Γ_as_a_median_of_three_cells": {"static": 7.91, "optical": 2.63}, "gap_at_Γ_eV": {"r²SCAN": 4.8, "r²SCAN+rVV10": 4.7, "PBEsol": 4.13, "HSE06": 5.9, "DD-PBE0": 7.95}}, "definitions": "A cell's barrier is the highest top on the lowest chain of hops found that takes the guest from its lowest site to a site at least 10 Å away, and counts from the lowest site. The search, in r²SCAN, pulled the guest from the low sites in many directions, ran elastic bands between some of them, converged the saddles that mattered, and relaxed to both sides of each. The other methods were run only at the first site and r²SCAN's one or two highest tops, so they can miss their own highest. It's that atom's own barrier, with no field and no other defect. The charge is the whole cell's, and the barrier has no correction for its images. The film's strain energy is that of its atoms as they stand, with the guest taken away, over the untouched film. Its lasting change compares the last site with the first, each emptied and relaxed. Two of the film's atoms count as bonded up to 0.33 Å over their covalent radii's sum, unless both are Si, Ge, B or P and they share two or more N, O or C neighbours. A bond is listed as broken or made only if their distance also changes by over 0.5 Å, and a metal's contacts with metals, Si or Ge aren't listed.", "mean_barrier_eV": {"r²SCAN": 2.94, "r²SCAN+rVV10": 2.94, "PBEsol": 2.7, "HSE06": 2.93, "DD-PBE0": 3.04}, "methods_spread_percent_of_r²SCAN's": 12, "methods_agree_on_the_cells'_order": true, "rates": {"about": "log₁₀ of the rate a second of such a move, from each method's mean barrier, with an assumed prefactor of 10¹³ a second, no field, and the film and the charge unchanged. An error of 0.2 eV is 1.5 powers of ten at 400 °C.", "100 °C": {"r²SCAN": -26.7, "r²SCAN+rVV10": -26.7, "PBEsol": -23.5, "HSE06": -26.6, "DD-PBE0": -28.1, "r²SCAN's_slowest_and_fastest_cells": [-28.6, -24.9]}, "400 °C": {"r²SCAN": -9.0, "r²SCAN+rVV10": -9.0, "PBEsol": -7.2, "HSE06": -8.9, "DD-PBE0": -9.8, "r²SCAN's_slowest_and_fastest_cells": [-10.1, -8.0]}}, "by_cell": {"cell 1": {"search": "7 paths that a learned potential proposed, 193 pulls and 5 bands met 116 sites and 41 converged saddles, in 8,999 force calls, of which the last 4,675 gained little or nothing.", "barrier_eV": {"r²SCAN": 2.81, "r²SCAN+rVV10": 2.8, "PBEsol": 2.38, "HSE06": 2.72, "DD-PBE0": 2.86}, "r²SCAN": {"lowest_site": {"film's_bonds_changed": {"broken": {"Ca–O": 6, "Mg–O": 1}, "made": {"Ca–O": 6, "Mg–O": 1}}, "neighbours_Å": "O 2.06, O 2.12, O 2.27", "guest's_Bader_charge_e": 1.43, "cell's_moment_μB": 1.0, "guest's_Hirshfeld_moment_μB": 0.69, "highest_filled_level": {"over_the_film's_valence_edge_eV": 1.65, "share_on_the_guest": 0.63}, "lowest_empty_level": {"over_the_film's_valence_edge_eV": 3.31, "share_on_the_guest": 0.61}, "film's_strain_energy_eV": 4.49, "atoms_within_3.6_Å_of_the_guest_xyz": "O -0.32 -1.50 1.37; O -0.80 -1.44 -1.34; O 0.60 1.09 1.91; O 2.39 -1.44 1.12; O 1.26 0.19 -2.97; O -2.04 0.04 2.57; Si -1.25 -1.36 2.73; Si 1.33 2.55 1.80; O 2.67 -1.47 -1.65; O 1.45 3.15 0.26; Mg -1.26 1.84 2.68; Ca -1.97 -2.91 0.36"}, "highest_top": {"distance_from_the_lowest_site_Å": 6.5, "film's_bonds_changed_since_then": {"broken": {"Ca–O": 8, "Mg–O": 1, "Si–O": 1}, "made": {"Ca–O": 6, "Mg–O": 2}}, "neighbours_Å": "O 2.08, O 2.08, O 2.47, Mg 2.97", "guest's_Bader_charge_e": 1.35, "cell's_moment_μB": 1.0, "guest's_Hirshfeld_moment_μB": 0.59, "highest_filled_level": {"over_the_film's_valence_edge_eV": 1.24, "share_on_the_guest": 0.51}, "lowest_empty_level": {"over_the_film's_valence_edge_eV": 2.77, "share_on_the_guest": 0.52}, "film's_strain_energy_eV": 4.68, "atoms_within_3.6_Å_of_the_guest_xyz": "O 1.02 -1.73 -0.55; O 0.58 1.04 -1.71; O 0.50 -1.38 1.99; O -2.53 0.80 0.37; Si 1.49 -2.24 0.97; O -0.65 2.79 0.03; O -0.38 1.07 2.65; Mg -2.64 -0.36 -1.32; Si 0.87 2.92 -0.43; Si 0.14 0.23 -3.10; O -1.20 -0.64 -2.80; O 1.99 2.40 0.50; Si -2.25 2.32 -0.08; Si -0.13 -0.46 3.27"}, "hops": [{"top_eV": 0.98, "neighbours_at_the_top_Å": "O 2.04, O 2.28, O 2.31", "next_site_eV": 0.46, "neighbours_there_Å": "O 2.06, O 2.25, O 2.34", "guest_moves_Å": 1.9, "film's_largest_move_Å": 2.6, "lesser_sites_passed": 3}, {"top_eV": 2.1, "neighbours_at_the_top_Å": "O 1.96, O 2.04, Mg 3.01", "next_site_eV": 0.42, "neighbours_there_Å": "O 2.10, O 2.15, O 2.62", "guest_moves_Å": 4.2, "film's_largest_move_Å": 2.2, "lesser_sites_passed": 5}, {"top_eV": 1.98, "neighbours_at_the_top_Å": "O 2.12, O 2.21, O 2.41, O 2.53, Ca 3.19", "next_site_eV": 0.94, "neighbours_there_Å": "O 2.06, O 2.13, O 2.23, Ca 3.06", "guest_moves_Å": 4.0, "film's_largest_move_Å": 2.1, "lesser_sites_passed": 7}, {"top_eV": 2.57, "neighbours_at_the_top_Å": "O 2.06, O 2.08, O 2.65, Si 2.84, Ca 3.33", "next_site_eV": 1.97, "neighbours_there_Å": "O 2.13, O 2.21, O 2.25, O 2.61, Mg 2.71", "guest_moves_Å": 2.9, "film's_largest_move_Å": 2.0, "lesser_sites_passed": 4}, {"top_eV": 2.81, "neighbours_at_the_top_Å": "O 2.08, O 2.08, O 2.47, Mg 2.97", "next_site_eV": 1.46, "neighbours_there_Å": "O 1.97, O 2.10, Ca 3.37", "guest_moves_Å": 2.8, "film's_largest_move_Å": 1.6, "lesser_sites_passed": 2}, {"top_eV": 2.55, "neighbours_at_the_top_Å": "O 2.09, O 2.09, O 2.52, O 2.55, Ca 3.29", "next_site_eV": 0.49, "neighbours_there_Å": "O 2.11, O 2.14, Ca 3.54", "guest_moves_Å": 3.7, "film's_largest_move_Å": 1.7, "lesser_sites_passed": 6}], "film's_bonds_changed_at_the_end": {"broken": {"Ca–O": 7}, "made": {"Ca–O": 7, "Mg–O": 1}}, "lasting_change_in_the_film_eV": 0.13}}, "cell 2": {"search": "5 paths that a learned potential proposed, 450 pulls (23 of them drawing together atoms of the film that had lost a bond) and 20 bands met 172 sites and 44 converged saddles, in 19,183 force calls, of which the last 7,469 gained little or nothing.", "barrier_eV": {"r²SCAN": 3.08, "r²SCAN+rVV10": 3.07, "PBEsol": 3.02, "HSE06": 3.13, "DD-PBE0": 3.23}, "r²SCAN": {"lowest_site": {"film's_bonds_changed": {"broken": {"Ca–O": 2, "Mg–O": 4, "Si–O": 2}, "made": {"Ca–O": 3, "Mg–O": 6, "Si–O": 1}}, "neighbours_Å": "O 2.08, O 2.21, O 2.37, O 2.53, Ca 3.07", "guest's_Bader_charge_e": 1.39, "cell's_moment_μB": 1.0, "guest's_Hirshfeld_moment_μB": 0.64, "highest_filled_level": {"over_the_film's_valence_edge_eV": 0.99, "share_on_the_guest": 0.57}, "lowest_empty_level": {"over_the_film's_valence_edge_eV": 2.57, "share_on_the_guest": 0.57}, "film's_strain_energy_eV": 3.12, "atoms_within_3.6_Å_of_the_guest_xyz": "O -0.85 0.53 1.82; O -0.30 2.14 -0.46; O -0.48 -2.28 0.47; O 1.16 0.55 -2.18; Si -0.17 1.95 2.34; Ca -0.67 -0.60 -2.94; Si 2.65 0.29 -1.55; O 2.81 -1.15 -0.89; O 2.81 1.54 -0.40; O 1.16 2.50 1.71; Si -1.73 2.53 -1.08; O -1.92 1.48 -2.32; Mg 1.37 3.10 -0.20; Si -1.06 -3.13 -0.77; O -3.39 -0.62 0.49; O -2.83 2.14 0.11; O 1.85 -2.34 1.94"}, "highest_top": {"distance_from_the_lowest_site_Å": 2.2, "film's_bonds_changed_since_then": {"broken": {"Ca–O": 7, "Mg–O": 5, "Si–O": 1}, "made": {"Ca–O": 5, "Mg–O": 2, "Si–O": 1}}, "neighbours_Å": "O 2.09, O 2.15, O 2.48, Ca 3.14", "guest's_Bader_charge_e": 1.34, "cell's_moment_μB": 1.0, "guest's_Hirshfeld_moment_μB": 0.61, "highest_filled_level": {"over_the_film's_valence_edge_eV": 1.36, "share_on_the_guest": 0.53}, "lowest_empty_level": {"over_the_film's_valence_edge_eV": 2.9, "share_on_the_guest": 0.54}, "film's_strain_energy_eV": 5.25, "atoms_within_3.6_Å_of_the_guest_xyz": "O -1.79 0.79 -0.75; O -1.50 -0.50 1.46; O 1.14 -1.86 1.16; O -0.31 0.16 -2.70; Si -1.23 1.35 -2.21; O -0.91 2.58 0.93; Si -2.14 -1.89 0.83; Si 0.60 -2.98 0.12; Mg -2.63 1.38 0.88; Ca 2.72 -1.24 -0.95; O -0.30 2.62 -1.71; O 1.61 2.76 0.11; O -1.04 -3.02 0.35; Si 0.15 3.22 -0.24; O 1.06 -2.76 -1.40; O -3.13 -1.57 -0.41"}, "hops": [{"top_eV": 2.01, "neighbours_at_the_top_Å": "O 2.18, O 2.23, O 2.30, O 2.39", "next_site_eV": 0.91, "neighbours_there_Å": "O 2.12, O 2.13, O 2.42, O 2.52", "guest_moves_Å": 0.3, "film's_largest_move_Å": 1.5, "lesser_sites_passed": 2}, {"top_eV": 2.4, "neighbours_at_the_top_Å": "O 2.17, O 2.32, O 2.34, O 2.49, O 2.54, Ca 3.10", "next_site_eV": 1.74, "neighbours_there_Å": "O 2.03, O 2.24, O 2.44, Ca 3.21", "guest_moves_Å": 0.8, "film's_largest_move_Å": 2.6, "lesser_sites_passed": 3}, {"top_eV": 3.08, "neighbours_at_the_top_Å": "O 2.09, O 2.15, O 2.48, Ca 3.14", "next_site_eV": 0.36, "neighbours_there_Å": "O 2.10, O 2.18, O 2.20, O 2.55, Ca 3.25", "guest_moves_Å": 4.8, "film's_largest_move_Å": 2.5, "lesser_sites_passed": 1}, {"top_eV": 2.42, "neighbours_at_the_top_Å": "O 2.06, O 2.10, O 2.45, Mg 3.33", "next_site_eV": 2.0, "neighbours_there_Å": "O 2.05, O 2.12, O 2.49, Ca 3.14", "guest_moves_Å": 2.9, "film's_largest_move_Å": 2.0, "lesser_sites_passed": 3}, {"top_eV": 2.49, "neighbours_at_the_top_Å": "O 2.08, O 2.27, O 2.31, O 2.35, Ca 2.92, Ca 3.05", "next_site_eV": 1.19, "neighbours_there_Å": "O 2.11, O 2.16, O 2.55, O 2.58, Ca 3.15", "guest_moves_Å": 3.4, "film's_largest_move_Å": 3.1, "lesser_sites_passed": 7}, {"top_eV": 1.83, "neighbours_at_the_top_Å": "O 2.06, O 2.27, O 2.37, O 2.37, Ca 3.35", "next_site_eV": 1.71, "neighbours_there_Å": "O 2.10, O 2.12, O 2.22, O 2.64, Ca 3.43", "guest_moves_Å": 1.5, "film's_largest_move_Å": 1.4, "lesser_sites_passed": 2}], "film's_bonds_changed_at_the_end": {"broken": {"Ca–O": 6, "Mg–O": 7, "Si–O": 2}, "made": {"Ca–O": 7, "Mg–O": 6, "Si–O": 3}}, "lasting_change_in_the_film_eV": -0.12}}}, "run_times": ["further relaxations at one charge, in r²SCAN at the searches' cutoff, in our DFT code, 2 runs (111 atoms): 96 to 109 s each on one H100.", "a stretch of the search for hops, in r²SCAN at the searches' cutoff, in our DFT code, 5 runs (111 atoms): 608 to 1,342 s each on one H100.", "searches for saddles and their ends with a learned potential, and not DFT, 4 runs (111 atoms): 200 to 551 s each on one shared H100.", "saddles from proposed paths, in r²SCAN at the searches' cutoff, in our DFT code, 2 runs (111 atoms): 206 to 209 s each on one H100.", "single points in r²SCAN, with the search for lower states, in our DFT code, 8 runs (110 to 111 atoms): 98 to 611 s each on 8 vCPUs (AMD EPYC 9755).", "single points in r²SCAN, then r²SCAN+rVV10, then PBEsol, with the search for lower states, in our DFT code, 4 runs (111 atoms): 169 to 239 s each on 8 vCPUs (AMD EPYC 9755).", "single points in HSE06, then DD-PBE0, with the search for lower states, in our DFT code, 4 runs (111 atoms): 22 to 29 s each on one H100.", "relaxations of the film with the guest taken out, in r²SCAN at the searches' cutoff, in our DFT code, 2 runs (110 atoms): 312 to 609 s each on 4 vCPUs (AMD EPYC 9755).", "bands that could complete a lower chain, in r²SCAN at the searches' cutoff, in our DFT code, 2 runs (111 atoms): 54 to 86 s each on one H100."]}